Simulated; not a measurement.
{"formula": "ZrV3C", "space_group": "Pnma", "property": "electric field gradients and quadrupole couplings", "method": {"name": "r²SCAN", "program": "dft", "known_error": "In our tests on 74 crystals, 83 quadrupole couplings of various elements lay typically 10% from the measured ones, and within 25% four times in five, though small ones can be far off."}, "notes": ["The gradients are for atoms at rest. Vzz is the tensor's principal value of largest size. A coupling is the size of eQVzz/h, for the isotope's tabulated quadrupole moment Q (Stone, IAEA, INDC(NDS)-0833, 2021). A site's number counts its element's sites in the structure's order."], "caution": "Some of these results are doubtful; see the notes after them.", "structure": {"cell": {"a": 7.886, "b": 3.121, "c": 10.569}, "sites": [["Zr", "4c", 0.1763, 0.25, 0.018], ["V", "4c", 0.0475, 0.25, 0.4189], ["V", "4c", 0.3476, 0.25, 0.2771], ["V", "4c", 0.3981, 0.25, 0.7361], ["C", "4c", 0.1346, 0.25, 0.633]], "relaxed_in": "r²SCAN", "starting_structure": "a calculated one from the Alexandria database"}, "values": {"sites": {"Zr": {"Vzz_1e21_V_per_m2": -1.94, "asymmetry": 0.78, "isotope": "91Zr", "quadrupole_coupling_size_MHz": 8.24, "highest_NQR_line_MHz": 2.26}, "V1": {"Vzz_1e21_V_per_m2": 1.85, "asymmetry": 0.13, "Vzz_axis": "along b", "isotope": "51V", "quadrupole_coupling_size_MHz": 2.33, "highest_NQR_line_MHz": 0.498}, "V2": {"Vzz_1e21_V_per_m2": -2.93, "asymmetry": 0.16, "Vzz_axis": "at 58° to its shortest bond (to C)", "isotope": "51V", "quadrupole_coupling_size_MHz": 3.68, "highest_NQR_line_MHz": 0.787}, "V3": {"Vzz_1e21_V_per_m2": 1.46, "asymmetry": 0.19, "Vzz_axis": "at 28° to its shortest bond (to C)", "isotope": "51V", "quadrupole_coupling_size_MHz": 1.84, "highest_NQR_line_MHz": 0.393}, "C": {"Vzz_1e21_V_per_m2": -0.39, "asymmetry": 0.57}}}, "ground_state": {"method": "r²SCAN", "program": "dft", "energy_above_hull_meV_per_atom": 100, "magnetic_order": "none"}, "notes_on_the_results": {"notes": ["By Löwdin's projections, V1's d orbitals hold 3.95 electrons, and dxy + dx²−y² − (dxz + dyz)/2 − dz² is +0.06, with z along the axis of Vzz; V2's d orbitals hold 3.92 electrons, and dxy + dx²−y² − (dxz + dyz)/2 − dz² is −0.06, with z along the axis of Vzz; V3's d orbitals hold 4.00 electrons, and dxy + dx²−y² − (dxz + dyz)/2 − dz² is +0.15, with z along the axis of Vzz. These counts move charge from anions to cations, so they compare only between sites with like neighbours, and to about 0.03 electron. A positive imbalance makes Vzz more positive, but uneven p orbitals, which aren't counted, often outweigh it.", "At Zr and C, a coarser mesh of k-points may change the gradient by up to a quarter, or by 0.04 × 10²¹ V/m² where it is small."]}, "run_times": {"this_property": ["r²SCAN single point with electric field gradients, 2 runs (20 atoms): 16 s (360 k-points) and 30 s (720 k-points) on 16 vCPUs (AMD EPYC).", "r²SCAN single point (20 atoms, 360 k-points): 23 s on 16 vCPUs (AMD EPYC).", "Together these used 18 vCPU-minutes."]}}